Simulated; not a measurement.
{"formula": "Ti4InSnN2", "space_group": "P-6m2", "property": "electric field gradients and quadrupole couplings", "method": {"name": "r²SCAN", "program": "dft", "known_error": "In our tests on 74 crystals, 83 quadrupole couplings of various elements lay typically 10% from the measured ones, and within 25% four times in five, though small ones can be far off."}, "notes": ["The gradients are for atoms at rest. Vzz is the tensor's principal value of largest size. A coupling is the size of eQVzz/h, for the isotope's tabulated quadrupole moment Q (Stone, IAEA, INDC(NDS)-0833, 2021). A site's number counts its element's sites in the structure's order.", "Spin–orbit coupling is left out, which can move the gradients at and beside In and Sn. In our tests it moved some heavy elements' by next to nothing, and Bi's in Bi₂Se₃ by over half."], "caution": "Some of these results are doubtful; see the notes after them.", "structure": {"cell": {"a": 3.085, "c": 13.88}, "sites": [["Ti", "2g", 0, 0, 0.3335], ["Ti", "2h", "1/3", "2/3", 0.1722], ["In", "1a", 0, 0, 0], ["Sn", "1d", "1/3", "2/3", 0.5], ["N", "2i", "2/3", "1/3", 0.251]], "relaxed_in": "r²SCAN", "starting_structure": "a calculated one from the Open Quantum Materials Database"}, "values": {"sites": {"Ti1": {"Vzz_1e21_V_per_m2": 0.88, "asymmetry": 0.0, "isotope": "49Ti", "quadrupole_coupling_size_MHz": 5.25, "highest_NQR_line_MHz": 1.13}, "Ti2": {"Vzz_1e21_V_per_m2": 1.47, "asymmetry": 0.0, "isotope": "49Ti", "quadrupole_coupling_size_MHz": 8.77, "highest_NQR_line_MHz": 1.88}, "In": {"Vzz_1e21_V_per_m2": -22.5, "asymmetry": 0.0, "Vzz_axis": "along c", "isotope": "115In", "quadrupole_coupling_size_MHz": 421, "highest_NQR_line_MHz": 70.1}, "Sn": {"Vzz_1e21_V_per_m2": -26.2, "asymmetry": 0.0}, "N": {"Vzz_1e21_V_per_m2": 0.01}}}, "ground_state": {"method": "r²SCAN", "program": "dft", "energy_above_hull_meV_per_atom": 9, "magnetic_order": "none"}, "notes_on_the_results": {"notes": ["By Löwdin's projections, In's p orbital along the axis of Vzz holds 1.09 electrons, and the two across it 0.67 each on average. These counts move charge from anions to cations, so they compare only between sites with like neighbours, and to about 0.03 electron. In our tests such counts followed large changes of a gradient, but not always those of about 10%.", "At Ti1, Ti2, Sn and N, a coarser mesh of k-points may change the gradient by up to a quarter, or by 0.04 × 10²¹ V/m² where it is small.", "At N the asymmetry comes out as 0.00, and 14N's coupling and highest NQR line as 0.0058 and 0.0044 MHz. Only Vzz is given as a value, and it shows only that the gradient is near zero, since in a metal so small a one may be mostly the k-mesh's noise."]}, "run_times": {"this_property": ["r²SCAN single point with electric field gradients (8 atoms, 4,056 k-points): 16 s on 16 vCPUs (AMD EPYC).", "r²SCAN single point with electric field gradients (8 atoms, 2,205 k-points): 34 s on 4 vCPUs (AMD EPYC).", "r²SCAN single point (8 atoms, 1,024 k-points): 28 s on 4 vCPUs (AMD EPYC).", "Together these used 8.4 vCPU-minutes."]}}